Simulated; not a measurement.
{"property": "core-level binding energies and their shifts (XPS)", "surface": "α-cristobalite SiO₂(101) with 4.9 single silanols per nm²", "species": "What this step leaves on the surface.", "step": "Next cycle's ligand exchange, on α-cristobalite SiO₂(101) with 4.9 single silanols per nm²: first TaCl₅ binds at O–H and loses Cl as HCl; then H₂O replaces the grafted group's Cl with OH, releasing HCl (four times); and in this step Hf(NMe₂)₄ binds at the grafted group's O–H and loses NMe₂ as HNMe₂", "equation": "Ta–O–H* + Hf(NMe₂)₄ → Ta–O–Hf(NMe₂)₃* + HNMe₂", "notation": "A star marks what is bound to the surface. The atoms before a grafted atom count the surface's hydrogens that its ligands have taken, and it may be bonded to more. NMe₂ is dimethylamido.", "molecules": ["TaCl₅, tantalum pentachloride", "H₂O, water", "Hf(NMe₂)₄, tetrakis(dimethylamido)hafnium (TDMAH)", "HNMe₂, dimethylamine"], "structure_from": "r²SCAN+rVV10 in our DFT code relaxed it, after a search with a learned potential. In that functional the step's energy is -2.19 eV, where a negative one is downhill. That doesn't show that the step occurs, and the product may have lower forms.", "series": ["Core levels after a step on α-cristobalite SiO₂(101) with 4.9 single silanols per nm²: first TaCl₅ binds at O–H and loses Cl as HCl; then H₂O replaces the grafted group's Cl with OH, releasing HCl (four times); and in this step M(NMe₂)₄ binds at the grafted group's O–H and loses NMe₂ as HNMe₂, changing the central atom M", "Core levels after a step on α-cristobalite SiO₂(101) with 4.9 single silanols per nm²: first TaCl₅ binds at O–H and loses Cl as HCl; then H₂O replaces the grafted group's Cl with OH, releasing HCl (four times); and in this step HfL₄ binds at the grafted group's O–H and loses L as HL, changing the ligand L", "Core levels after a step on α-cristobalite SiO₂(101) with 4.9 single silanols per nm², at a grafted M–OH: Hf(NMe₂)₄ binds at O–H and loses NMe₂ as HNMe₂, changing the hydroxide or amide that is grafted beneath"], "slab": "The slab was cut from the bulk crystal, with two sheets of tetrahedra. Its lowest layers are held at the bulk's places, and their cut bonds are capped with H. Its top was annealed with the learned potential PET-MAD-S 1.6, and r²SCAN+rVV10 then chose among several forms. Here its cell has 68 O, 32 Si, 36 H, Ta, Hf, 6 C and 3 N in all, on 1.63 nm², which makes 0.61 of the added species per nm².", "definition": "A binding energy is the energy that takes one electron out of that atom's core shell, with the other electrons relaxed and the nuclei held, as in the main line of an X-ray photoelectron spectrum (XPS). It counts from the clean face's vacuum level, with the substrate's own lines held where they are on the clean face, as spectra are aligned in practice. A measured spectrum counts from the sample's Fermi level, and so lies several eV lower, so it's the distances between the lines here, the substrate's included, that compare with one. A shift is this line less the other, so that a positive one is a higher binding energy. Its initial-state part is the change in the depth of the shell's Kohn–Sham level without a hole, and its final-state part is the rest, which is negative where the hole is better screened. Satellites, multiplets and vibrations are left out.", "method": "Plane-wave PAW DFT in VASP 6.6.1, in r²SCAN, HSE06 and PBEsol, all on that one structure, with a cutoff of 450 eV, real-space projectors, Gaussian smearing of 0.05 eV, the Γ point, and the Coulomb kernel cut off across the vacuum. The PAW files are O, Si_GW, H, Ta_pv, Hf_sv_GW, C and N_GW. Each energy is the difference of two self-consistent total energies, with and without the hole (ΔSCF). The hole is spherical and has no spin, and the rest of the core is frozen. The runs have no spin. The electron leaves the slab. Our own classical correction turns the thin slab, with a hole in every cell, into a thick solid with one hole. It treats the hole as a charge in a layered dielectric (after Komsa and Pasquarello, Phys. Rev. Lett. 110, 095505, 2013), whose permittivity is the slab's own answer to a field in r²SCAN. With a hole the bands' fillings are held, with few or no empty bands, so VASP's warnings of too few bands and of their order are expected. The energy is minimised until a step gains under 3 meV, or for at most 16 steps (twice, if those still gain over 30), in PBEsol from the ground state's orbitals, and then in each other functional from the last one's. That aims at the state which grows out of the ground state, though where the hole pulls an empty level down, electrons can drift into it. Charges are Bader's, from critic2, and count the hole's own. They're only a rough guide to a shift, since a hole makes its atom's basin swell, and the border between two atoms of one element moves easily. So a species' gain of Bader electrons overstates what the hole draws from the slab, most of all where its atom is bonded to the surface. A bond here is a distance within about 0.4 Å of the sum of two covalent radii.", "scale": "The calculation gives only differences, so each functional is made to match one measured line of each element, which no shift depends on: Ta 4f7/2 at 21.6 eV from the Fermi level in tantalum (as given by the X-Ray Data Booklet), with HSE06 made to match r²SCAN on TaCl5 gas instead; Hf 4f7/2 at 14.2 eV from the Fermi level in hafnium (as given by the X-Ray Data Booklet), with HSE06 made to match r²SCAN on HfCl4 gas instead; O 1s at 539.9 eV in H2O gas (as given by Ozaki et al., 2016); N 1s at 405.52 eV in NH3 gas (as given by Jana and Herbert, 2023); C 1s at 290.84 eV in CH4 gas (as given by Wang and Chong, 2025); Si 2p3/2 at 107.1 eV in SiH4 gas (our estimate from the 107.3 eV that Ozaki et al., 2016 give for Si 2p, which we take for the doublet's centre). ", "known_errors": "Our lab check was on OH, water and small molecules on oxides, half of them on TiO₂. r²SCAN missed 14 measured shifts between two lines of one element in one sample by 0.30 eV on average, or 11% of their mean size (HSE06 by 0.31 eV and PBEsol by 0.29 eV), and by 1.1 at most, and had the right sign in 14 of the 14 of 0.2 eV or more. It missed 4 distances between lines of unlike elements by 0.34 eV on average, or 0.16% (HSE06 by 0.26 eV and PBEsol by 0.53 eV), and by 0.5 at most. That met our own marks. It had no case like this one, with such a species on this sort of substrate, so these values' errors may be larger. A transition metal's own line in a compound is less sure: r²SCAN missed 6 measured shifts of Ti, Cr, Fe and Co between gases by 0.45 eV on average, or 18% (HSE06 by 0.30 eV). The scale of Ta and Hf is set in a metallic crystal, and carries over to other materials less well. On such scales r²SCAN's binding energies of gases were off from measurements by -0.1 to +0.1 eV for Sn, -1.2 to -0.3 eV for Ti, -1.1 to -0.3 eV for Cr, +0.3 to +0.4 eV for Fe and +0.2 to +0.9 eV for Co (at most 0.3%), and no other element was tested. A distance between such a line and another element's has that error too, and shifts between like compounds should be surer. On the molecules by which we chose the PAW files, r²SCAN's shifts differed on average from those of all-electron PySCF, whose whole core relaxes, by 0.19 eV for Ta (6%; 3 molecules; 0.07 eV in the final-state part alone), 0.04 eV for Hf (2%; 3 molecules; 0.25 eV in the final-state part alone), 0.03 eV for O (2%; 8 molecules; 0.05 eV in the final-state part alone), 0.04 eV for N (1%; 8 molecules; 0.02 eV in the final-state part alone), 0.05 eV for C (1%; 10 molecules; 0.03 eV in the final-state part alone) and 0.18 eV for Si (7%; 6 molecules; 0.11 eV in the final-state part alone). In tests on a few insulators and semiconductors, a line moved by 0.03 eV on average and 0.16 at most with the holes twice as far apart, at the same coverage (21 holes, in PBEsol); by 0.03 eV on average and 0.10 at most with a thicker slab (9 holes, in PBEsol); by 0.01 eV on average and 0.08 at most with a finer k-mesh (15 holes, in PBEsol); by 0.03 eV on average and 0.13 at most with a cutoff of 600 eV and exact projectors (9 holes, in r²SCAN). Between our thin slabs of one compound, the distance of the substrate's own lines from each other varies by up to about 0.4 eV (0.7 in SrTiO₃). No shift of a surface species from a free molecule was checked against measurements, and such a one also has the error of the face's vacuum level. The lines are for this coverage, and include the field of the species in the other cells. In three PBEsol tests outside metals, a quarter of the coverage moved a line by 0.14 to 0.37 eV, or 14 to 27% of the species' change to the vacuum level. A line also depends on its structure: bonds 0.02 Å shorter moved one molecule's Hf 4f by 0.22 eV.", "substrate": {"about": "Its own lines are of a hole on one atom near the clean slab's middle, which is only 4 Å under its outermost atoms, moved by their initial-state shifts to the mean of that element's atoms there.", "binding_energy_eV": {"Si 2p3/2": {"r²SCAN": 108.64, "HSE06": 108.69, "PBEsol": 108.4}, "O 1s": {"r²SCAN": 537.97, "HSE06": 537.95, "PBEsol": 537.94}}, "electronic_permittivity_in_the_slab's_middle_in_r²SCAN": 2.2, "change_of_the_vacuum_level_from_the_clean_face's_in_r²SCAN_eV": 0.03}, "lines": [{"line": "Ta 4f7/2", "atom": "Ta1", "which_is": "Ta in C6H22HfN3O4Ta, bonded to 4 O, and to 2 O of the surface", "atoms_like_it_with_itself": 1, "bond_lengths_ang": {"O": [1.85, 2.02, 2.04, 2.16], "surface O": [1.94, 1.94]}, "height_over_the_clean_face's_outermost_heavy_atom_ang": 1.1, "doubt": "Its energy was slow to settle, probably as electrons drifted into a level that the hole pulls down. So every functional's value may include some or all of that transfer, and a measured line may be split, or lie higher. ", "binding_energy_eV": {"r²SCAN": 32.08, "HSE06": 32.36, "PBEsol": 31.39}, "shifts": [{"from": "free TaCl5's Ta bonded to 5 Cl", "eV": {"r²SCAN": -1.77, "HSE06": -1.48, "PBEsol": -1.86}, "initial-state_part_in_r²SCAN_eV": -1.03, "final-state_part_in_r²SCAN_eV": -0.74}], "in_r²SCAN": {"bader_charge_without_and_with_the_hole_e": [3.0, 2.79], "species'_gain_of_bader_electrons_with_the_hole": 0.35, "correction_for_the_hole's_images_already_included_eV": 2.36}}, {"line": "Hf 4f7/2", "atom": "Hf2", "which_is": "Hf in C6H22HfN3O4Ta, bonded to 3 N and 3 O", "atoms_like_it_with_itself": 1, "bond_lengths_ang": {"N": [2.04, 2.05, 2.05], "O": [2.3, 2.32, 2.32]}, "height_over_the_clean_face's_outermost_heavy_atom_ang": 3.4, "binding_energy_eV": {"r²SCAN": 20.39, "HSE06": 20.4, "PBEsol": 20.04}, "shifts": [{"from": "free Hf(NMe2)4's Hf bonded to 4 N", "eV": {"r²SCAN": 0.19, "HSE06": 0.21, "PBEsol": 0.12}, "initial-state_part_in_r²SCAN_eV": 0.7, "final-state_part_in_r²SCAN_eV": -0.51}], "in_r²SCAN": {"bader_charge_without_and_with_the_hole_e": [2.44, 2.46], "species'_gain_of_bader_electrons_with_the_hole": 0.1, "correction_for_the_hole's_images_already_included_eV": 2.43}}, {"line": "O 1s", "atom": "O3", "which_is": "O in C6H22HfN3O4Ta, bonded to H, Ta and Hf", "atoms_like_it_with_itself": 3, "bond_lengths_ang": {"H": [0.96], "Ta": [2.04], "Hf": [2.3]}, "height_over_the_clean_face's_outermost_heavy_atom_ang": 2.8, "binding_energy_eV": {"r²SCAN": 537.53, "HSE06": 537.56, "PBEsol": 537.48}, "shifts": [{"from": "the substrate's own line", "eV": {"r²SCAN": -0.44, "HSE06": -0.39, "PBEsol": -0.47}, "initial-state_part_in_r²SCAN_eV": -0.19, "final-state_part_in_r²SCAN_eV": -0.25}, {"from": "free H2O's O bonded to 2 H", "eV": {"r²SCAN": -2.37, "HSE06": -2.34, "PBEsol": -2.42}, "initial-state_part_in_r²SCAN_eV": 0.39, "final-state_part_in_r²SCAN_eV": -2.76}], "in_r²SCAN": {"bader_charge_without_and_with_the_hole_e": [-1.3, -0.81], "species'_gain_of_bader_electrons_with_the_hole": 0.18, "range_of_the_like_atoms'_initial-state_shifts_from_this_one_eV": [-0.17, 0.14], "correction_for_the_hole's_images_already_included_eV": 2.34}}, {"line": "N 1s", "atom": "N4", "which_is": "N in C6H22HfN3O4Ta, bonded to 2 C and Hf", "atoms_like_it_with_itself": 3, "bond_lengths_ang": {"C": [1.45, 1.45], "Hf": [2.05]}, "height_over_the_clean_face's_outermost_heavy_atom_ang": 3.4, "binding_energy_eV": {"r²SCAN": 402.47, "HSE06": 402.53, "PBEsol": 402.63}, "shifts": [{"from": "free Hf(NMe2)4's N bonded to 2 C and Hf", "eV": {"r²SCAN": -0.49, "HSE06": -0.48, "PBEsol": -0.5}, "initial-state_part_in_r²SCAN_eV": 0.03, "final-state_part_in_r²SCAN_eV": -0.52}], "in_r²SCAN": {"bader_charge_without_and_with_the_hole_e": [-1.29, -1.19], "species'_gain_of_bader_electrons_with_the_hole": 0.09, "range_of_the_like_atoms'_initial-state_shifts_from_this_one_eV": [-0.08, 0.14], "correction_for_the_hole's_images_already_included_eV": 2.41}}, {"line": "C 1s", "atom": "C5", "which_is": "C in C6H22HfN3O4Ta, bonded to 3 H and N", "atoms_like_it_with_itself": 6, "bond_lengths_ang": {"H": [1.09, 1.1, 1.1], "N": [1.45]}, "height_over_the_clean_face's_outermost_heavy_atom_ang": 3.1, "binding_energy_eV": {"r²SCAN": 290.28, "HSE06": 290.3, "PBEsol": 290.25}, "shifts": [{"from": "free Hf(NMe2)4's C bonded to 3 H and N (the mean of 8 such atoms, at 290.92 eV in r²SCAN, which lie from 290.85 to 290.98)", "eV": {"r²SCAN": -0.64, "HSE06": -0.64, "PBEsol": -0.64}, "initial-state_part_in_r²SCAN_eV": -0.07, "final-state_part_in_r²SCAN_eV": -0.57}], "in_r²SCAN": {"bader_charge_without_and_with_the_hole_e": [0.4, -0.73], "species'_gain_of_bader_electrons_with_the_hole": 0.07, "range_of_the_like_atoms'_initial-state_shifts_from_this_one_eV": [-0.13, 0.2], "correction_for_the_hole's_images_already_included_eV": 2.39}}, {"line": "O 1s", "atom": "O6", "which_is": "O in C6H22HfN3O4Ta, bonded to H and Ta", "atoms_like_it_with_itself": 1, "bond_lengths_ang": {"H": [0.98], "Ta": [1.85]}, "hydrogen_bonds": ["donated to O, 1.73 Å from the H"], "height_over_the_clean_face's_outermost_heavy_atom_ang": 1.1, "doubt": "Its energy was slow to settle, probably as electrons drifted into a level that the hole pulls down. So every functional's value may include some or all of that transfer, and a measured line may be split, or lie higher. ", "binding_energy_eV": {"r²SCAN": 537.06, "HSE06": 537.13, "PBEsol": 537.0}, "shifts": [{"from": "the substrate's own line", "eV": {"r²SCAN": -0.91, "HSE06": -0.82, "PBEsol": -0.94}, "initial-state_part_in_r²SCAN_eV": -0.23, "final-state_part_in_r²SCAN_eV": -0.68}, {"from": "free H2O's O bonded to 2 H", "eV": {"r²SCAN": -2.84, "HSE06": -2.77, "PBEsol": -2.9}, "initial-state_part_in_r²SCAN_eV": 0.36, "final-state_part_in_r²SCAN_eV": -3.2}], "in_r²SCAN": {"bader_charge_without_and_with_the_hole_e": [-1.22, -0.74], "species'_gain_of_bader_electrons_with_the_hole": 0.18, "correction_for_the_hole's_images_already_included_eV": 2.27}}, {"line": "O 1s", "atom": "O7", "which_is": "surface O bonded to Si, and to Ta of the species", "atoms_like_it_with_itself": 2, "bond_lengths_ang": {"Si": [1.62], "species Ta": [1.94]}, "height_over_the_clean_face's_outermost_heavy_atom_ang": -0.3, "doubt": "Its energy was slow to settle, probably as electrons drifted into a level that the hole pulls down. So every functional's value may include some or all of that transfer, and a measured line may be split, or lie higher. ", "binding_energy_eV": {"r²SCAN": 536.97, "HSE06": 537.04, "PBEsol": 536.97}, "shifts": [{"from": "the substrate's own line", "eV": {"r²SCAN": -1.0, "HSE06": -0.91, "PBEsol": -0.98}, "initial-state_part_in_r²SCAN_eV": -0.21, "final-state_part_in_r²SCAN_eV": -0.79}], "in_r²SCAN": {"bader_charge_without_and_with_the_hole_e": [-1.43, -0.83], "correction_for_the_hole's_images_already_included_eV": 2.21}}], "agreement_of_the_functionals": {"shifts_whose_sign_they_agree_on": 9, "shifts_whose_sign_they_disagree_on": 0, "their_mean_span": "0.11 eV, or 9% of the shifts' mean size"}, "clean_face's_top_atoms'_binding_energies_in_r²SCAN_eV": ["O bonded to H and Si, 0.3 Å deep: 538.52", "O bonded to 2 Si, 1.3 Å deep: 538.13", "O bonded to 2 Si, 1.9 Å deep: 538.04", "O bonded to 2 Si, 2.9 Å deep: 537.98"], "structure": {"about": "In Å, with z along the outward normal. The atoms with lines are numbered, and the rest of the species and the slab's nearest atoms follow.", "cell_ang": [[12.857, 0.0, 0.0], [-2.052, 12.692, 0.0], [0.0, 0.0, 26.0]], "atoms": ["Ta1 0.00 0.00 0.00", "Hf2 -0.48 2.22 2.32", "O3 0.95 0.52 1.73", "N4 -2.33 3.09 2.33", "C5 -2.66 4.47 2.06", "O6 0.36 -1.82 0.08", "O7 -1.39 -0.08 -1.35", "O -0.24 2.14 0.01", "H 0.51 2.64 -0.32", "H 0.99 -2.45 -0.33", "O -1.44 0.34 1.37", "H -2.34 0.44 1.04", "H 1.90 0.66 1.72", "C -0.99 2.38 5.32", "N -0.29 1.65 4.27", "C 0.54 0.62 4.86", "H -0.28 2.87 6.01", "H -1.63 3.15 4.90", "H -1.62 1.71 5.93", "H 1.03 0.03 4.09", "H -0.05 -0.05 5.49", "H 1.32 1.06 5.50", "C 1.70 4.19 3.31", "N 0.79 3.83 2.24", "C 0.93 4.76 1.14", "H 1.60 3.50 4.15", "H 1.51 5.20 3.68", "H 2.75 4.17 2.97", "H 0.18 4.60 0.36", "H 0.80 5.80 1.49", "H 1.93 4.71 0.67", "C -3.52 2.34 2.68", "H -3.27 1.32 2.99", "H -4.05 2.80 3.52", "H -4.24 2.29 1.84", "H -1.77 5.04 1.79", "H -3.38 4.56 1.22", "H -3.12 4.96 2.93", "Si -1.78 -0.63 -2.82", "H -1.53 2.96 -0.62", "O 2.13 -3.31 -1.30", "O 1.56 0.41 -1.07", "H 3.06 -3.16 -1.04", "O -1.32 0.48 -3.90", "O -0.99 -2.01 -3.07", "O -2.20 3.53 -1.07", "O 0.68 1.99 -2.91", "O -3.35 -0.99 -3.02", "H -4.31 3.21 -1.08", "O -0.51 5.20 -2.37", "Si 1.89 -3.84 -2.83", "Si 1.96 1.08 -2.49", "H -5.39 5.81 -0.86", "O 3.82 6.38 -1.37", "O 0.34 -4.21 -3.04", "Si -0.54 1.90 -3.96", "O -5.24 3.20 -1.36", "O 3.25 2.04 -2.36", "Si -1.80 4.22 -2.47"]}, "run_times": ["the ground state of a slab in VASP, in PBEsol and then r²SCAN and then HSE06, with its answer to a field (147 atoms): 1,497 s on 16 vCPUs (AMD EPYC).", "a core hole of a slab in VASP, in PBEsol and then r²SCAN and then HSE06, 7 runs (147 atoms): 674 to 2,432 s each on 16 vCPUs (AMD EPYC)."]}